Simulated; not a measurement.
{"formula": "SrCo2Si2", "space_group": "Fddd", "property": "relaxed structure and formation energy", "method": {"name": "r²SCAN", "program": "dft", "known_error": "On magnetic metals in our tests, it missed measured formation enthalpies by 0.08 eV per atom and volumes by 2% on average. Its competing phases and elements may have used any of our builds. Put on one zero, their energies agreed within 0.13 meV per atom in nine of ten, but about one magnetic run in fifty ended in another state."}, "notes": ["A learned potential took the relaxation's first steps, and DFT finished it. No distortion of lower symmetry was looked for, except any that an order of spins or orbitals brings, so the crystal may be unstable against one.", "The hull is built from a list of measured and predicted phases of these elements, in the same method. Most of those were relaxed by a learned potential and then loosely by DFT, which in a few left the potential's cell as it was.", "In our tests the cohesive energies of 22 transition metals missed by 0.4 eV per atom on average, and a compound carries its elements' errors in proportion.", "The states at the Fermi level are averaged over about 0.1 eV.", "The formation energy is relative to fcc Sr (ferromagnetic in r²SCAN, unlike the real metal; the moments lower that metal by about 8 meV per Sr atom), ferromagnetic fcc Co (lower in r²SCAN than its usual form) and diamond Si.", "r²SCAN puts the magnetic metals Cr, Fe and Co too low in energy beside many of their compounds, so one that has been made can seem unstable, most of all where that element is among its competing phases. In our tests, the formation energies of CoSb, Co₂P, Zr₂Co, HfCo₂, FeGe, FeSi and Cr₃Si lay about 0.1 to 0.2 eV per atom above measured ones, but those of Pt's alloys with Cr or Fe (CrPt₃, FePt, FePt₃ and Fe₃Pt) lay about as far below."], "caution": "Some of these results are doubtful; see the notes after them.", "values": {"formation_energy_eV_per_atom": -0.435, "energy_above_hull_meV_per_atom": 20, "cohesive_energy_eV_per_atom": 4.55, "band_gap_eV": 0.0, "states_at_fermi_level_per_eV_per_atom": 0.44, "unenhanced_sommerfeld_coefficient_mJ_per_K2_per_mol_of_atoms": 1.04, "density_g_per_cm3": 5.12, "volume_Å3_per_atom": 16.98, "magnetic_order": "antiferromagnetic", "kind_of_order_is_decided_in_this_method": true, "net_moment_μB_per_formula_unit": 0.0, "dimensions_of_bonding": 3, "is_polar": false, "nearest_neighbours_Å": {"Co–Si": 2.24, "Sr–Si": 3.17}, "neighbours": {"Sr": "10 Si (2 at 3.17, 4 at 3.34 and 4 at 3.43 Å) and 8 Co (4 at 3.25 and 4 at 3.26 Å)", "Co": "4 Si (2 at 2.24 and 2 at 2.25 Å), 3 Co (1 at 2.78 and 2 at 2.88 Å) and 4 Sr (2 at 3.25 and 2 at 3.26 Å)", "Si": "4 Co (2 at 2.24 and 2 at 2.25 Å), 5 Sr (1 at 3.17, 2 at 3.34 and 2 at 3.43 Å) and 5 Si (2 at 3.26, 2 at 3.44 and 1 at 3.54 Å)"}, "lowest_mixture_of_other_formulas": [{"formula": "SrCoSi", "space_group": "P4/nmm", "share_of_atoms": 0.6, "formation_energy_eV_per_atom": -0.423, "structure_is_by_analogy": true}, {"formula": "CoSi", "space_group": "P2_13", "share_of_atoms": 0.4, "formation_energy_eV_per_atom": -0.479, "structure_is_from": "the Materials Project"}], "energy_above_that_mixture_meV_per_atom": 10}, "structure": {"origin_choice": 2, "cell": {"a": 5.887, "b": 9.882, "c": 11.672}, "sites": [["Sr", "8a", 0.125, 0.125, 0.125], ["Co", "16g", 0.125, 0.125, 0.506], ["Si", "16f", 0.125, 0.4461, 0.125]], "relaxed_in": "r²SCAN", "before_relaxation": {"source": "a calculated one from the Alexandria database", "space_group": "Fddd", "origin_choice": 2, "cell": {"a": 5.856, "b": 9.878, "c": 11.903}, "sites": [["Sr", "8a", 0.125, 0.125, 0.125], ["Co", "16g", 0.125, 0.125, 0.5069], ["Si", "16f", 0.125, 0.445, 0.125]]}}, "notes_on_the_results": {"notes": ["The crystal lies 20 meV per atom above another structure of this formula, one from the Materials Project in space group I4/mmm. That structure has a formation energy of −0.455 eV per atom and 16.5 Å³ per atom, and is listed with 5 atoms in its primitive cell. On its own mesh of k-points, that structure's gap is zero in r²SCAN. The Materials Project or the COD lists a sample in that space group.", "DFT often gives a metal weak moments that the real one lacks, so this one's may not be real."]}, "run_times": {"relaxation_and_ground_state": ["The learned potential PET-OMat, first guess at the structure, which DFT may not use (10 atoms): 10 s on 4 vCPUs (AMD EPYC).", "r²SCAN single point, 4 runs (10 atoms): from 9 s (180 k-points, light settings) to 18 s (180 k-points, spin-polarised, light settings) on 4 vCPUs (AMD EPYC), summing to 55 s.", "r²SCAN single point, 8 runs (spin-polarised): from 10 s (10 atoms, 180 k-points, light settings) to 22 s (10 atoms, 500 k-points) on 16 vCPUs (AMD EPYC), summing to 1.9 min.", "r²SCAN relaxation, 2 runs (10 atoms, spin-polarised, 6 steps): 22 s (240 k-points) and 46 s (500 k-points) on 16 vCPUs (AMD EPYC).", "r²SCAN single point, 2 runs (10 atoms, 180 k-points, spin-polarised, light settings): 2.3 to 3.3 min each on 4 vCPUs (AMD EPYC).", "r²SCAN single point with band energies (10 atoms, 500 k-points, bands at 424 k-points, spin-polarised): 32 s on 16 vCPUs (AMD EPYC).", "Together these used 84 vCPU-minutes."]}}